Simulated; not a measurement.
{"series": "The resistance of the Σ61 (650)[001] symmetric tilt boundary in cubic conductors", "what_changes": "the conductor, and with it any crystal structure and the boundary's lowest form, such as which element lies on its plane", "about": "These values are gathered from the members' own records, and the series may have further members that aren't given here. A pair of members is compared in the methods that have both. The methods disagree on it if two put it in opposite orders, each by more than any stated margin, and it's otherwise too close to tell if one is within that margin. Signs are counted likewise. A percentage is null where the mean size is within the margin. Agreement between methods doesn't show that they're right.", "quantities": [{"quantity": "the specific resistance at 300 K, in fΩ m²", "methods_and_checks": [{"for": ["Cu (fcc)", "Al (fcc)", "Rh (fcc)"], "about": "Landauer transmission from plane-wave DFT, in r²SCAN, PBEsol and LAK (the meta-GGA of Lebeda, Aschebrock and Kümmel), across one flat, ordered boundary that r²SCAN relaxed from potentials' proposals. The resistance leaves out the perfect crystals' ballistic one. This method missed its lab check. As a share of what measured polycrystals show for each boundary crossed, which is itself uncertain by up to twofold, the median resistance of clean coincidence boundaries was about 90% in Al, 20% in Cu and 20% in Ni. Against less certain measurements it was about 50% in Au and 80% in Mo. Aluminium's coherent twin resisted 9 times as much as in its one measurement, in each of two programs. Earlier studies by this method missed too, as real boundaries in bulk metals resisted more than the calculated ones."}, {"for": ["Ir (fcc)"], "about": "Landauer transmission from plane-wave DFT, in r²SCAN, PBEsol, LAK (the meta-GGA of Lebeda, Aschebrock and Kümmel) and PBEsol+SOC (with spin–orbit coupling), across one flat, ordered boundary that r²SCAN relaxed from potentials' proposals. The resistance leaves out the perfect crystals' ballistic one. This method missed its lab check. As a share of what measured polycrystals show for each boundary crossed, which is itself uncertain by up to twofold, the median resistance of clean coincidence boundaries was about 90% in Al, 20% in Cu and 20% in Ni. Against less certain measurements it was about 50% in Au and 80% in Mo. Aluminium's coherent twin resisted 9 times as much as in its one measurement, in each of two programs. Earlier studies by this method missed too, as real boundaries in bulk metals resisted more than the calculated ones."}], "members": [{"member": "Cu (fcc)", "note": "Few or none of the search's random starts led straight to this form, so a lower one may well exist. The bicrystal in which it was searched was distorted even in its grains' middles, so thicker grains may have another form.", "r²SCAN": 0.0509, "PBEsol": 0.0508, "LAK": 0.0529}, {"member": "Al (fcc)", "r²SCAN": 0.259, "PBEsol": 0.228, "LAK": 0.262}, {"member": "Ir (fcc)", "note": "In the transmission's longer slab r²SCAN leaves a force of 0.14 eV/Å on a relaxed atom.", "r²SCAN": 0.247, "PBEsol": 0.245, "LAK": 0.255, "PBEsol+SOC": 0.271}, {"member": "Rh (fcc)", "note": "Few or none of the search's random starts led straight to this form, so a lower one may well exist. The bicrystal in which it was searched was distorted even in its grains' middles, so thicker grains may have another form. In the transmission's longer slab r²SCAN leaves a force of 0.12 eV/Å on a relaxed atom.", "r²SCAN": 0.178, "PBEsol": 0.184, "LAK": 0.172}], "agreement": {"margin": 0.02, "all methods": {"on_each_member's_sign": {"agree": 4, "disagree": 0}, "on_each_pair's_order": {"agree": 5, "disagree": 0, "too_close_to_tell": 1}}, "PBEsol against r²SCAN": {"on_each_member's_sign": {"agree": 4, "disagree": 0}, "on_each_pair's_order": {"agree": 5, "disagree": 0, "too_close_to_tell": 1}, "mean_difference": -0.00677, "mean_absolute_difference_as_percent_of_the_mean_size": 5.3, "mean_absolute_difference_in_changes_between_members_as_percent_of_their_mean_size": 16.3}, "LAK against r²SCAN": {"on_each_member's_sign": {"agree": 4, "disagree": 0}, "on_each_pair's_order": {"agree": 5, "disagree": 0, "too_close_to_tell": 1}, "mean_difference": 0.00175, "mean_absolute_difference_as_percent_of_the_mean_size": 2.6, "mean_absolute_difference_in_changes_between_members_as_percent_of_their_mean_size": 6.2}}}]}